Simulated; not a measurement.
{"formula": "LaYb3S6", "space_group": "P2_1/m", "property": "relaxed structure and formation energy", "method": {"name": "r²SCAN+rVV10", "program": "our DFT code", "known_error": "On compounds with a large volume per atom in our tests, it missed measured formation enthalpies by 0.06 eV per atom and volumes by 1.7% on average."}, "notes": ["The values with spin–orbit coupling rest on a further run, with no atom moved and the spins started along c. All the others leave it out. In our tests on six compounds, our DFT code and VASP differed by 0.01 eV per atom on average in the coupling's effect on the formation energy.", "The hull is built from a list of measured and predicted phases of these elements, in the same method. Most of those were relaxed by a learned potential and then loosely by DFT, which in a few left the potential's cell as it was.", "A label such as Yb1 counts that element's sites, in the structure's order.", "The formation energy is relative to double hcp La, fcc Yb and orthorhombic S₈.", "Our list of phases has no other structure of this formula, so none was compared.", "r²SCAN binds trivalent Yb too weakly, by about 0.6 eV for each Yb atom beyond its usual error, and divalent YbCl₂ by 0.4, in our tests against measurement. It also puts Yb's filled 4f levels too high, which narrows the gap of a compound of divalent Yb or closes it.", "r²SCAN+rVV10 can give a metal moments that are too large, or that the real one lacks, and can choose the wrong order."], "caution": "Some of these results are doubtful; see the notes after them.", "structure": {"cell": {"a": 11.234, "b": 3.984, "c": 10.858, "beta": 108.52}, "sites": [["La", "2e", 0.1991, 0.25, 0.0549], ["Yb", "2e", 0.0005, 0.25, 0.6836], ["Yb", "2e", 0.3345, 0.25, 0.4503], ["Yb", "2e", 0.5866, 0.25, 0.1615], ["S", "2e", 0.1075, 0.25, 0.4759], ["S", "2e", 0.2531, 0.25, 0.8009], ["S", "2e", 0.5515, 0.25, 0.3909], ["S", "2e", 0.5928, 0.25, 0.9173], ["S", "2e", 0.768, 0.25, 0.7266], ["S", "2e", 0.9609, 0.25, 0.1194]], "relaxed_in": "r²SCAN+rVV10", "before_relaxation": {"source": "a calculated one from the Materials Project", "space_group": "P2_1/m", "cell": {"a": 11.238, "b": 4.16, "c": 11.522, "beta": 105.17}, "sites": [["La", "2e", 0.1819, 0.25, 0.0371], ["Yb", "2e", 0.051, 0.25, 0.7039], ["Yb", "2e", 0.3445, 0.25, 0.4395], ["Yb", "2e", 0.5736, 0.25, 0.1869], ["S", "2e", 0.0732, 0.25, 0.4618], ["S", "2e", 0.2863, 0.25, 0.837], ["S", "2e", 0.5809, 0.25, 0.4147], ["S", "2e", 0.6197, 0.25, 0.8799], ["S", "2e", 0.7369, 0.25, 0.764], ["S", "2e", 0.9598, 0.25, 0.1198]]}}, "values": {"formation_energy_eV_per_atom": -2.197, "energy_above_hull_meV_per_atom": 56, "cohesive_energy_eV_per_atom": 5.14, "band_gap_eV": 0.0, "states_at_fermi_level_per_eV_per_atom": 0.47, "unenhanced_sommerfeld_coefficient_mJ_per_K2_per_mol_of_atoms": 1.11, "density_g_per_cm3": 6.13, "volume_Å3_per_atom": 23.04, "magnetic_order": "antiferromagnetic", "kind_of_order_is_decided_in_this_method": true, "net_moment_μB_per_formula_unit": 0.0, "formation_energy_with_spin_orbit_eV_per_atom": -2.224, "band_gap_with_spin_orbit_eV": 0.0, "states_at_fermi_level_with_spin_orbit_per_eV_per_atom": 0.45, "dimensions_of_bonding": 3, "is_polar": false, "nearest_neighbours_Å": {"Yb–S": 2.63, "La–S": 2.94}, "neighbours": {"La": "8 S at 2.94 to 3.03 Å", "Yb1": "7 S at 2.67 to 2.87 Å", "Yb2 and Yb3": "6 S at 2.63 to 2.77 Å [YbS₆ octahedron, angles 83 to 102°]", "S1": "4 Yb (1 at 2.65, 2 at 2.67 and 1 at 2.87 Å)", "S2": "3 Yb (2 at 2.63 and 1 at 2.72 Å) and 1 La at 3.01 Å", "S3": "4 Yb (1 at 2.64, 2 at 2.68 and 1 at 2.71 Å)", "S4": "3 Yb (1 at 2.67 and 2 at 2.77 Å) and 2 La at 3.01 Å", "S5": "3 Yb (2 at 2.75 and 1 at 2.80 Å) and 2 La at 3.03 Å", "S6": "2 Yb at 2.85 Å and 3 La (2 at 2.94 and 1 at 2.97 Å)"}, "shortest_distances_of_other_pairs_Å": {"La–Yb": 3.94, "Yb–Yb": 3.96, "La–La": 3.98}, "lowest_mixture_of_other_formulas": [{"formula": "La2Yb3S7", "space_group": "C2/m", "share_of_atoms": 0.6, "formation_energy_eV_per_atom": -2.424, "structure_is_by_analogy": true}, {"formula": "Yb3S4", "space_group": "I-43d", "share_of_atoms": 0.35, "formation_energy_eV_per_atom": -2.28, "structure_is_by_analogy": true}, {"formula": "S", "share_of_atoms": 0.05}], "energy_above_that_mixture_meV_per_atom": 56}, "notes_on_the_results": {"notes": ["DFT reaches this structure both by itself and after a learned potential has taken the relaxation's first steps. No distortion of lower symmetry was looked for, except any that an order of spins or orbitals brings, so the crystal may be unstable against one.", "The states at the Fermi level are averaged over about 0.1 eV. Its bands overlap so little that this average may be what gives it most of them, so they and the Sommerfeld coefficient are only rough.", "The crystal's relaxation moved far from the starting structure.", "Through its 8 S, La shares faces with 2 La and 1 Yb, edges with 2 La and 6 Yb, and corners with 6 Yb. Through its 7 S, Yb1 shares a face with 1 La, edges with 2 La and 6 Yb, and corners with 2 La and 3 Yb. Through its 6 S, Yb2 shares edges with 1 La and 6 Yb, and corners with 2 La and 4 Yb (Yb–S–Yb 115 to 138°). Through its 6 S, Yb3 shares edges with 3 La and 4 Yb, and corners with 2 La and 5 Yb (Yb–S–Yb 115 to 130°).", "The relaxed crystal is itself among the listed phases, one from the Materials Project, and the Materials Project or the COD lists a sample in its space group.", "Any gap is under 0.05 eV, as the valence and conduction bands touch or nearly do.", "With an open 4f shell on Yb, the crystal may really have a gap: in our tests r²SCAN left none in NaYbS₂, to which HSE06 gave 2.2 eV."]}, "run_times": {"relaxation_and_ground_state": ["Our DFT code, r²SCAN+rVV10 single point, 50 runs: from 28 s (20 atoms, 90 k-points, light settings) to 91 min (40 atoms, 45 k-points, spin-polarised, light settings) on 16 vCPUs, summing to 9.1 h.", "Our DFT code, r²SCAN+rVV10 single point, 11 runs (spin-polarised): from 4.2 min (40 atoms, 48 k-points, light settings) to 2.0 h (40 atoms, 120 k-points) on 32 vCPUs (AMD EPYC), summing to 4.8 h.", "Our DFT code, r²SCAN+rVV10 relaxation, with its SCF unconverged, 5 runs (spin-polarised): from 3.5 min (20 atoms, 36 k-points) to 14 min (20 atoms, 240 k-points) on 16 vCPUs (AMD EPYC), summing to 38 min.", "Our DFT code, r²SCAN+rVV10 relaxation, 4 runs (spin-polarised): from 54 min (20 atoms, 90 k-points, 7 steps) to 92 min (40 atoms, 48 k-points, 6 steps) on 32 vCPUs (AMD EPYC), summing to 4.7 h.", "Our DFT code, r²SCAN+rVV10 relaxation, 4 runs (20 atoms, spin-polarised): from 5.3 min (40 k-points, 4 steps) to 66 min (36 k-points, 12 steps) on 16 vCPUs (AMD EPYC), summing to 89 min.", "Our DFT code, r²SCAN+rVV10 single point, with its SCF unconverged, 6 runs (spin-polarised): from 9.0 min (40 atoms, 60 k-points, light settings) to 34 min (40 atoms, 120 k-points) on 16 vCPUs (AMD EPYC), summing to 89 min.", "Our DFT code, r²SCAN+rVV10 single point with band energies, with its SCF unconverged, 2 runs (40 atoms, 120 k-points, bands at 80 k-points, spin-polarised): 28 to 30 min each on 16 vCPUs (AMD EPYC).", "Our DFT code, r²SCAN+rVV10 single point with band energies, 2 runs (40 atoms, 120 k-points, bands at 80 k-points, spin-polarised): 57 to 67 min each on 16 vCPUs (AMD EPYC).", "Our DFT code, r²SCAN+rVV10 single point with density of states (40 atoms, 36 k-points, 288-point k-mesh for the density of states, spin-polarised): 27 min on 16 vCPUs (AMD EPYC).", "Our DFT code, r²SCAN+rVV10+SOC single point with density of states, with its SCF unconverged (40 atoms, 36 k-points, 288-point k-mesh for the density of states): 4.8 h on 16 vCPUs (AMD EPYC).", "Our DFT code, r²SCAN+rVV10+SOC single point with density of states (40 atoms, 36 k-points, 288-point k-mesh for the density of states): 3.2 h on 32 vCPUs (Intel Xeon).", "Together these used 744 vCPU-hours."]}}